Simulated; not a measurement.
{"formula": "La2Bi2Ti3O12", "space_group": "I4/mmm", "property": "spin–orbit splittings at the band edges", "method": {"name": "r²SCAN with spin–orbit coupling", "program": "dft", "known_error": "In our tests on 11 semiconductors with no atom heavier than tellurium, r²SCAN's split-off energies were typically 5% under the measured ones (in Carrier and Wei, arXiv:cond-mat/0403409), while its gaps are usually too narrow, and its spin splittings have had only one test against measurement (Sakano et al., arXiv:1205.3005)."}, "notes": ["The bands, and so the gap, were made self-consistent with spin–orbit coupling, with no atom moved.", "The crystal has an inversion, which with time reversal keeps every level twofold, so no band's spins are split.", "Coordinates of k are in the reciprocal axes of the conventional cell."], "structure": {"cell": {"a": 3.824, "c": 32.897}, "sites": [["La", "4e", 0, 0, 0.4342], ["Bi", "4e", 0, 0, 0.2883], ["Ti", "2a", 0, 0, 0], ["Ti", "4e", 0, 0, 0.1293], ["O", "4c", 0, 0.5, 0], ["O", "4d", 0, 0.5, 0.25], ["O", "4e", 0, 0, 0.0588], ["O", "4e", 0, 0, 0.183], ["O", "8g", 0, 0.5, 0.1164]], "relaxed_in": "r²SCAN", "starting_structure": "a calculated one from the Materials Project"}, "values": {"r²SCAN_gap_without_the_coupling_eV": 2.59, "r²SCAN_gap_with_the_coupling_eV": 2.59, "valence_top_at": "near k = (0.5, 0.5, 0.17)", "conduction_bottom_at": "near k = (0, 0, 0.57)", "valence_spin_splitting_meV": 0, "valence_spin_splitting_coefficient_α_eV_Å": 0, "conduction_spin_splitting_meV": 0, "conduction_spin_splitting_coefficient_α_eV_Å": 0}, "ground_state": {"method": "r²SCAN", "program": "dft", "energy_above_hull_meV_per_atom": 2, "magnetic_order": "none"}, "notes_on_the_results": {"notes": ["Without the coupling, neither edge is a threefold level that lies clear of the other bands, so no split-off energy is given.", "The remaining notes are on the crystal's structure and ground state.", "Without spin–orbit coupling, a wide gap in r²SCAN of an oxide of Bi is typically within about 10% of the measured edge of absorption."]}, "run_times": {"this_property": ["r²SCAN+SOC single point with band energies (19 atoms, 49 k-points, with a search for the band edges over many further k-points): 33 s on 16 vCPUs (AMD EPYC)."]}}